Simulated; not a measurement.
{"formula": "MnCO3", "space_group": "R-3c", "property": "relaxed structure and ground state", "method": {"name": "rVV10", "program": "VASP 6.6.1", "in_general": "The crystal is relaxed with density functional theory in VASP, a plane-wave PAW code, using rVV10, a nonlocal van der Waals functional, with spin. DFT starts from a learned potential's guess (PET-MAD or PET-OMat) where that lies near the starting structure, and from the starting structure too where the guess goes far. A few collinear magnetic orders are tried wherever a moment survives, and the relaxation keeps the starting symmetry unless such an order lowers it. All this is at 0 K, for perfectly ordered crystals, without zero-point energy, spin–orbit coupling or a Hubbard U. VASP gives the energies, forces and stresses, and our own optimiser moves the atoms and the cell, with the stress corrected for the finite cutoff.", "caveats": ["This functional's exchange is a GGA's, which makes a magnetic insulator's gap far too narrow, or closes it. In our test rev-vdW-DF2 gave NiCl₂ 1.0 eV, where HSE06 gave 4.2."]}, "notes": ["This functional's exchange is a GGA's, which makes a magnetic insulator's gap far too narrow, or closes it. In our test rev-vdW-DF2 gave NiCl₂ 1.0 eV, where HSE06 gave 4.2."], "values": {"volume_Å3_per_atom": 10.37, "density_g_per_cm3": 3.68, "formation_energy_eV_per_atom": -1.524, "band_gap_eV": 2.09, "least_direct_gap_eV": 2.12, "magnetic_order": "antiferromagnetic", "net_spin_moment_μB_per_formula_unit": 0.0, "largest_atomic_spin_moment_μB": 4.15}, "structure": {"cell": {"a": 4.803, "c": 15.565}, "sites": [["Mn", "6b", 0, 0, 0], ["C", "6a", 0, 0, 0.25], ["O", "18e", 0.2707, 0, 0.25]], "relaxed_in": "rVV10", "starting_structure": "a measured one from the Crystallography Open Database", "before_relaxation": {"space_group": "R-3c", "cell": {"a": 4.773, "c": 15.642}, "sites": [["Mn", "6b", 0, 0, 0], ["C", "6a", 0, 0, 0.25], ["O", "18e", 0.2695, 0, 0.25]]}}, "measured": ["Measured at an unlisted temperature: a = 4.773 Å and c = 15.642 Å (Maslen et al., Acta Crystallographica B, 1995; COD 2101387). The relaxed volume is 0.8% larger. In the measured cell, the relaxed fractional coordinates put every atom within 0.01 Å of its measured place."], "notes_on_the_results": {"notes": ["Relaxed MnCO₃: space group R-3c, 10 atoms in the primitive cell, 10.37 Å³ per atom, 3.68 g/cm³", "Neighbours: Mn has 6 O at 2.19 Å [MnO₆ octahedron]. C has 3 O at 1.30 Å. O has 1 C at 1.30 Å and 2 Mn at 2.19 Å. The shortest Mn–Mn distance is 3.80 Å.", "Formation energy: −1.524 eV per atom, from antiferromagnetic γ-Mn (space group I4/mmm, not its usual form), graphite (space group P6_3/mmc) and O₂ molecules.", "Magnetism: antiferromagnetic, with no net moment. Spins are opposed in all of the Mn–Mn pairs at 3.80 Å and in none at 4.80 Å. The spins form alternating (001) layers, 2.6 Å apart. The moments within atomic spheres, whose radii are about 0.4 of each atom's shortest bond and so grow with it, are Mn ±4.15 μB.", "This is the lowest state found from six collinear starts. On the structure relaxed from parallel spins, rougher runs with fewer k-points give the states these energies in meV per Mn, by the share of Mn–Mn pairs that are opposed: this order (all at 3.81 Å and none at 4.81 Å), −46; 2/3 at 3.81 Å and 2/3 at 4.81 Å, −33; half at 3.81 Å and 2/3 at 4.81 Å, −29; 1/3 at 3.81 Å and 2/3 at 4.81 Å, −27; parallel, 0. With each relaxed and with the full k-points, this state lies 47 meV per Mn below parallel spins. The list leaves out further states, from −23 up.", "Band gap (rVV10): 2.09 eV, indirect, from the zone-boundary point k = (0.5, 0, 0.5) to the zone-boundary point k = (0, 0, 1.5). The least direct gap is 2.12 eV, at the zone-boundary point k = (0, 0, 1.5). Here k is in the reciprocal axes of the conventional cell."]}, "run_times": {"this_calculation": ["VASP, rVV10 single point, 6 runs (10 atoms, spin-polarised): from 26 s (50 k-points, light settings) to 1.8 min (200 k-points) on 16 vCPUs, summing to 5.2 min.", "VASP, rVV10 single point, 4 runs (20 atoms, spin-polarised, light settings): from 50 s (25 k-points) to 87 s (32 k-points) on 32 vCPUs, summing to 4.4 min.", "The learned potential PET-OMat, finite-difference Hessian to precondition DFT's relaxation, 2 runs (10 atoms): 10 to 15 s each on 4 vCPUs (Intel Xeon).", "VASP, rVV10 relaxation, 2 runs (10 atoms, spin-polarised): 92 s (4×4×4 k-mesh, 3 steps) and 2.1 min (50 k-points, 4 steps) on 16 vCPUs (AMD EPYC).", "VASP, rVV10 single point with band energies (10 atoms, 200 k-points, bands at 189 k-points, spin-polarised): 3.5 min on 16 vCPUs (Intel Xeon).", "Together these used 5.7 vCPU-hours."]}}